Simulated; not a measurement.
{"conductor": "TaN (WC type)", "boundary": "(33-64) twin boundary", "disorientation_deg": 88, "series": ["The resistance of grain boundaries in TaN (WC type): twins by 180° on planes through [1-100]", "The resistance of grain boundaries in TaN (WC type): twins by 180° about the boundary's normal", "The resistance of the (33-64) twin boundary in WC type conductors"], "method": "Landauer transmission at zero bias between two semi-infinite perfect crystals, from plane-wave PAW DFT in our DFT code, in r²SCAN, PBEsol and LAK (the meta-GGA of Lebeda, Aschebrock and Kümmel), all on one structure. The junction's potential comes from a slab of 336 atoms, with about 25 Å or more of each crystal, k-points that span 57 Å or more, Fermi–Dirac occupations at 300 K and no search for lower electronic states. Each crystal's potential comes from a bulk run of its own. The plane waves fade out smoothly around 510 eV in r²SCAN, 480 eV in PBEsol and 570 eV in LAK. The conductance per area, G, is averaged over the electrons' energies at 300 K, with the atoms at rest, and is summed over 846 inequivalent k-points in r²SCAN, which the program refined. With G₁ and G₂ the perfect crystals' ballistic conductances, the specific resistance is 1/G − (1/G₁ + 1/G₂)/2, a formula that takes the arriving electrons' directions to be randomised. 1 fΩ m² is 10⁻¹⁵ Ω m². In r²SCAN, PBEsol and LAK we left out the program's second self-consistent run, at 300 K and on refined k-points.", "structure_found_by": "The clean boundary is flat, ordered and at 0 K. 3,420 trials on interatomic potentials, ranked by the learned potential PET-MAD, proposed its forms, at the crystal's own composition. r²SCAN relaxed the best in a periodic bicrystal, whose boundaries are about 13 Å apart, and this is the lowest that ended soundly, or the simplest that ties with it. It was then set between two perfect crystals at r²SCAN's lattice, which were held at the offset of that bicrystal's grains, and r²SCAN relaxed the 19 Å between them again, in a slab with about 7 Å or more of each.", "tests": "On 15 ordered grain boundaries in 11 conductors, 25 Å of each crystal in the slab changed the resistance by at most 0.5%. Relaxing a region about 10 Å thicker around each of those boundaries changed its resistance by at most 2%. As a second code, SIESTA with TBtrans repeated 200 of our smaller ordered boundaries in PBEsol, on the same structures and by the same formula. Of those, 95 had a guest, and 183 were drawn at random. It gave no result on 2 more. Our DFT code's whole resistance differed from SIESTA's by a median 1.3%, and by at most 20%.", "lab_check": "We found no usable measurement of the resistance of a boundary or fault in such a compound. On elemental metals' clean boundaries this method missed its lab check, as in earlier studies, since real polycrystals resisted up to several times as much.", "doubts": ["Some of these results are doubtful; see the notes after them."], "results": {"r²SCAN": {"specific_resistance_fOhm_m2": 107, "conductance_per_fOhm_m2": 0.007229, "perfect_crystal's_ballistic_conductance_per_fOhm_m2": 0.0319, "percent_of_channels_reflected": 77.3, "program's_estimate_of_the_k_sum's_error_in_the_conductance_percent": 1.0}, "PBEsol": {"specific_resistance_fOhm_m2": 52.4, "conductance_per_fOhm_m2": 0.01311, "perfect_crystal's_ballistic_conductance_per_fOhm_m2": 0.042, "percent_of_channels_reflected": 68.8, "program's_estimate_of_the_k_sum's_error_in_the_conductance_percent": 1.0}, "LAK": {"specific_resistance_fOhm_m2": 157, "conductance_per_fOhm_m2": 0.005123, "perfect_crystal's_ballistic_conductance_per_fOhm_m2": 0.0261, "percent_of_channels_reflected": 80.4, "program's_estimate_of_the_k_sum's_error_in_the_conductance_percent": 1.0}, "PBEsol+SOC": {"no_result": "It ran out of memory."}}, "range_across_methods_as_percent_of_their_mean": 99.0, "resistivity_that_one_such_boundary_across_a_line_every_10_nm_would_add_uOhm_cm": {"r²SCAN": 1070, "PBEsol": 524, "LAK": 1570}, "copper_calculated_likewise": {"boundary": "Σ5 (210)[001] symmetric tilt boundary", "specific_resistance_fOhm_m2": {"r²SCAN": 0.142, "PBEsol": 0.14, "LAK": 0.146}, "this_boundary's_over_that": {"r²SCAN": 750, "PBEsol": 370, "LAK": 1100}}, "the_boundary": {"about": "In r²SCAN, for the clean boundary in the periodic bicrystal. A bond joins unlike atoms within 2.78 Å. An atom is disturbed if its neighbours lie, as a root mean square, over a tenth of the shortest bond from their places in either grain.", "lattice_constants_A": [2.937, 2.937, 2.885], "energy_J_m2": 3.595, "excess_volume_A3_per_A2": 1.04, "repeat's_area_A2": 53.2, "the_boundary's_plane_is": "no mirror or glide plane", "disturbed_atoms_per_nm2": 63.9, "net_bonds_missing_per_nm2": 33.8, "shortest_distances_A": {"bicrystal": {"N–N": 2.7, "N–Ta": 2.02, "Ta–Ta": 2.83}, "bulk": {"N–N": 2.88, "N–Ta": 2.23, "Ta–Ta": 2.88}}}, "its_electrons": {"method": "r²SCAN", "percent_reflected_at_0.15_eV_below_the_Fermi_level_at_it_and_0.15_eV_above": [64, 76, 79], "least_and_most_Bader_charge_e": {"between_the_crystals": {"N": [-1.78, -1.62], "Ta": [1.21, 1.95]}, "in_the_lower_crystal": {"N": -1.66, "Ta": 1.66}}}, "structure": {"repeat_in_the_plane_A": [[5.0862, 0.0, 0.0], [0.0, 10.4589, 0.0]], "lower_crystal": {"fills_the_heights_below_A": 3.759, "vectors_A": [[5.0862, 0.0, 0.0], [0.0, 10.4589, 0.0], [-2.5431, -3.2115, 0.405]], "atoms_A": [["Ta", 0.786, 9.45, 6.392], ["N", 1.634, 9.081, 8.416]]}, "atoms_between_A": [["N", 4.176, 2.569, 3.964], ["Ta", 0.786, 7.803, 3.963], ["N", 1.633, 9.821, 4.37], ["Ta", 3.329, 4.587, 4.367], ["N", 4.177, 6.609, 4.766], ["Ta", 0.785, 1.38, 4.777], ["N", 1.634, 3.394, 5.177], ["Ta", 3.328, 8.631, 5.18], ["N", 4.175, 0.189, 5.589], ["Ta", 0.787, 5.409, 5.578], ["N", 1.634, 7.438, 5.977], ["Ta", 3.33, 2.202, 5.992], ["N", 4.176, 4.219, 6.39], ["Ta", 0.779, 9.459, 6.401], ["Ta", 3.332, 6.234, 6.785], ["N", 1.626, 1.012, 6.81], ["N", 4.173, 8.271, 7.188], ["Ta", 0.794, 3.026, 7.212], ["N", 1.633, 5.038, 7.6], ["Ta", 3.322, 10.296, 7.632], ["Ta", 0.789, 7.053, 7.993], ["N", 4.176, 1.838, 8.06], ["Ta", 3.327, 3.859, 8.421], ["N", 1.615, 9.091, 8.408], ["N", 4.192, 5.869, 8.816], ["Ta", 0.784, 0.667, 8.876], ["N", 1.663, 2.691, 9.158], ["Ta", 3.312, 7.883, 9.19], ["N", 4.157, 9.958, 9.637], ["Ta", 0.791, 4.668, 9.659], ["N", 1.655, 6.71, 9.919], ["Ta", 3.271, 1.516, 10.092], ["N", 4.153, 3.61, 10.423], ["Ta", 0.762, 8.668, 10.428], ["N", 1.653, 0.17, 10.784], ["Ta", 3.218, 5.501, 10.841], ["N", 4.086, 7.595, 11.104], ["N", 1.64, 4.43, 11.599], ["Ta", 3.241, 9.526, 11.668], ["N", 4.105, 1.132, 12.004], ["Ta", 0.249, 2.975, 12.111], ["N", 1.482, 8.461, 12.393], ["Ta", 0.622, 10.372, 12.845], ["Ta", 4.801, 6.862, 12.853], ["Ta", 2.828, 1.632, 13.523], ["Ta", 1.921, 5.142, 13.531], ["N", 1.061, 3.232, 13.983], ["Ta", 2.294, 8.205, 14.265], ["N", 3.524, 6.361, 14.372], ["Ta", 4.388, 4.297, 14.708], ["N", 0.903, 9.66, 14.777], ["N", 3.543, 2.365, 15.272], ["Ta", 4.411, 0.271, 15.535], ["N", 0.89, 5.399, 15.592], ["Ta", 1.781, 3.438, 15.948], ["N", 3.476, 8.84, 15.953], ["Ta", 4.358, 6.746, 16.284], ["N", 0.889, 1.48, 16.457], ["Ta", 1.752, 9.897, 16.717], ["N", 3.472, 4.729, 16.739], ["Ta", 4.317, 2.654, 17.186], ["N", 0.88, 7.92, 17.219], ["Ta", 1.759, 5.896, 17.5], ["N", 3.438, 0.64, 17.561], ["N", 0.928, 3.862, 17.968], ["Ta", 4.302, 9.088, 17.955], ["N", 3.453, 7.067, 18.316], ["Ta", 1.754, 1.823, 18.383], ["Ta", 4.307, 5.066, 18.745], ["N", 0.91, 10.267, 18.776], ["Ta", 1.75, 8.256, 19.164], ["N", 3.457, 3.041, 19.188], ["N", 0.917, 6.242, 19.566], ["Ta", 4.297, 1.004, 19.591], ["N", 3.454, 9.449, 19.986], ["Ta", 1.764, 4.23, 19.976], ["N", 0.909, 2.209, 20.4], ["Ta", 4.299, 7.431, 20.385], ["N", 3.454, 5.418, 20.787], ["Ta", 1.756, 0.18, 20.798], ["N", 0.909, 8.624, 21.199], ["Ta", 4.301, 3.401, 21.196], ["N", 3.453, 1.38, 21.61], ["Ta", 1.758, 6.609, 21.599], ["N", 0.91, 4.592, 22.006], ["Ta", 4.301, 9.817, 22.009], ["N", 3.453, 7.798, 22.412], ["Ta", 1.757, 2.573, 22.413]], "upper_crystal": {"fills_the_heights_above_A": 22.617, "vectors_A": [[-5.0862, 0.0, 0.0], [0.0, -10.4589, 0.0], [2.5431, 3.2115, 0.405]], "atoms_A": [["Ta", 4.3, 1.009, 19.58], ["N", 3.452, 1.378, 21.604]]}}, "notes_on_the_results": {"doubts": ["Few or none of the search's random starts led straight to this form, so a lower one may well exist.", "In r²SCAN, PBEsol and LAK: a crystal has few channels. "]}, "run_times": ["r²SCAN relaxation between two leads, in our DFT code (156 atoms): 31 s on one H100.", "r²SCAN transmission in our DFT code (336 atoms): 1,336 s on one H100.", "PBEsol transmission in our DFT code (336 atoms): 1,308 s on one H100.", "LAK transmission in our DFT code (336 atoms): 1,843 s on one H100.", "transmission in our DFT code, with no result as it ran out of memory, 3 runs: 6 s each on one H100.", "PBEsol+SOC transmission in our DFT code, in which at least one calculation stopped for want of memory, 3 runs: 3 to 5 s each on 32 vCPUs (AMD EPYC, Intel Xeon)."]}